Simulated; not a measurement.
{"formula": "CuAlO2", "space_group": "P6_3/mmc", "property": "point defect", "of": {"defect": "Si on Al's site"}, "method": {"name": "DD-RSH-CAM supercell at one k-point, with the atoms held where r²SCAN left them after a search in PBEsol, and corrected for its size", "program": "VASP 6.6.1, with our DFT code for the band gap and the permittivities, and pydefect 0.10.1 for the correction", "known_error": "Seventeen donors' levels were 0.19 eV from measured ones on average, but the six deeper than 0.1 eV were 0.4 off and the worst 1.7."}, "notes": ["Charges from +1 to −1 were calculated, in a supercell of 96 atoms whose images lie 9.9 Å apart. There, at one mean-value k-point, away from Γ, VASP relaxed eleven defect structures with PBEsol, and then, with r²SCAN, the best at each charge that the defect held. A relaxation stops, often at its first step in the second functional, once it is predicted to gain under 4 meV more in the first or 8 meV in the second, and that gain is counted. One that runs out of steps may have up to 50 meV left. The size correction (after Kumagai and Oba) uses a static permittivity of 6.7 to 10.2 by axis.", "The remaining notes are on the crystal's structure and ground state.", "r²SCAN puts Cu's and Ag's filled d levels too high, so such a compound's gap is typically 0.8 to 1.5 eV too narrow, and can close."], "caution": "Some of these results are doubtful; see the notes after them.", "values": {"stable_charges": null, "transition_levels": null}, "structure": {"cell": {"a": 2.845, "c": 11.295}, "sites": [["Cu", "2c", "1/3", "2/3", 0.25], ["Al", "2a", 0, 0, 0], ["O", "4f", "1/3", "2/3", 0.0853]], "relaxed_in": "r²SCAN", "starting_structure": "a measured one from the Crystallography Open Database"}, "ground_state": {"method": "r²SCAN", "program": "our DFT code", "energy_above_hull_meV_per_atom": 0, "magnetic_order": "none"}, "notes_on_the_results": {"notes": ["VASP then ran DD-RSH-CAM on four of the defect's structures and on the perfect cell, with the atoms held. Those are the states that were stable in r²SCAN or might become so, and the hybrid hasn't tested any other charge. The valence-band top is the perfect cell's highest level, moved by r²SCAN's step from its k-point to the true top, and the gap of 4.3 eV is DD-RSH-CAM's by our DFT code. DD-RSH-CAM's share of exact exchange falls from 100% at short range to 19% at long range, which is the inverse of the crystal's electronic permittivity, and is half way between at 0.3 Å. In our tests DD-RSH-CAM gives Cu₂O its measured gap, but makes those of CuCl, CuBr and CuI 0.5 to 0.8 eV too wide.", "Its levels in DD-RSH-CAM aren't settled, since at a charge of 0 a carrier has a wide orbital, which in so small a cell gains up to 0.3 eV too much by exchange with itself.", "Counting from the valence-band top, the study from r²SCAN's energies, in HSE06's gap of 3.5 eV, has (+1/0) shallow, about 0.12 eV from the conduction-band bottom by a hydrogen-like model.", "These further numbers aren't settled. By DD-RSH-CAM's own states, at +1, 0 and −1, (+1/0) lies 0.46 eV below the conduction-band bottom. The energy of so spread an electron depends on the cell. At its one k-point, the perfect crystal's lowest empty level lies 0.33 eV above the conduction-band bottom, and the electron gains up to 0.35 eV by exchange with itself."]}, "run_times": {"this_property": ["Our DFT code, r²SCAN DFPT permittivity and Born charges with their ground state (8 atoms, 300 k-points, further k-points of its own for the field's response): 20 s on 4 vCPUs (Intel Xeon 6975P-C).", "Our DFT code, RPA@r²SCAN dielectric matrix at one q-point with its ground state (8 atoms, 9 k-points, 711 empty bands, 150 eV screening cutoff): 7 s on 4 vCPUs (AMD EPYC).", "Our DFT code, DD-RSH-CAM single point (8 atoms, 128 k-points): 5 s on 16 vCPUs (AMD EPYC 9R45).", "Our DFT code, DD-RSH-CAM's screened stand-in single point with band energies (8 atoms, 128 k-points, bands at 4 k-points): 27 s on 16 vCPUs (AMD EPYC).", "Our DFT code, r²SCAN single point (8 atoms, 128 k-points): 3 s on 4 vCPUs (AMD EPYC 9R45).", "Our DFT code, HSE06 single point with band energies (8 atoms, 128 k-points, bands at 4 k-points): 19 s on 16 vCPUs (Intel Xeon).", "Our DFT code, r²SCAN single point with band energies (8 atoms, 300 k-points, bands at 4 k-points): 5 s on 4 vCPUs (Intel Xeon 6975P-C).", "Our DFT code, r²SCAN DFPT Γ-point phonons, permittivity and Born charges with their ground state (8 atoms, 300 k-points, further k-points of its own for the field's response): 28 s on 4 vCPUs (AMD EPYC 9R45).", "pydefect, finite-size charge corrections, 12 runs: 2 to 3 s each on 4 vCPUs, summing to 30 s.", "Its runs, timed or not, include those on the perfect crystal, and the semilocal search for the defect's structures."]}}